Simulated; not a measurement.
{"formula": "Na3BaCa2BiSb2", "space_group": "Amm2", "property": "relaxed structure and formation energy", "method": {"name": "r²SCAN+rVV10", "program": "dft"}, "notes": ["A learned potential took the relaxation's first steps, and DFT finished it. No distortion of lower symmetry was looked for, except any that an order of spins or orbitals brings, so the crystal may be unstable against one.", "The values with spin–orbit coupling rest on a further run, with no atom moved. All the others leave it out.", "The hull is built from a list of measured and predicted phases of these elements, in the same method. Most of those were relaxed by a learned potential and then loosely by DFT, which in a few left the potential's cell as it was.", "Without spin–orbit coupling, which lowers free atoms of Tl, Pb, Bi and Po, the cohesive energy is too high.", "A label such as Na1 counts that element's sites, in the structure's order.", "Our list of phases has no other structure of this formula, so none was compared.", "Without spin–orbit coupling, the gap in r²SCAN+rVV10 of a compound of Pb, Bi or Po can be far wider than the real one, as it is in PbTe and Bi₂Te₃.", "With spin–orbit coupling a gap in r²SCAN+rVV10 is usually too narrow, so it needn't be nearer the real one than the gap without."], "values": {"formation_energy_eV_per_atom": -0.949, "energy_above_hull_meV_per_atom": 13, "cohesive_energy_eV_per_atom": 2.97, "band_gap_eV": 1.1, "gap_is_direct": false, "least_direct_gap_eV": 1.18, "density_g_per_cm3": 4.4, "volume_Å3_per_atom": 30.98, "magnetic_order": "none", "formation_energy_with_spin_orbit_eV_per_atom": -0.943, "band_gap_with_spin_orbit_eV": 0.8, "least_direct_gap_with_spin_orbit_eV": 0.88, "dimensions_of_bonding": 3, "is_polar": true, "nearest_neighbours_Å": {"Na–Bi": 3.05, "Na–Sb": 3.07, "Ca–Bi": 3.38, "Na–Ba": 3.54}, "neighbours": {"Na1": "2 Bi at 3.05 Å, 2 Sb at 3.21 Å, 2 Na at 3.42 Å, 2 Ba at 3.54 Å and 4 Ca at 3.88 Å", "Na2": "2 Sb at 3.07 and 3.18 Å, 2 Bi at 3.18 Å, 2 Na at 3.42 and 3.51 Å, 4 Ca (2 at 3.71 and 2 at 3.76 Å) and 2 Ba at 3.89 Å", "Ba": "6 Na (2 at 3.54 and 4 at 3.89 Å), 4 Sb at 3.55 Å, 1 Bi at 3.56 Å and 2 Ca at 4.20 Å", "Ca": "1 Bi at 3.38 Å, 4 Sb (2 at 3.38 and 2 at 3.39 Å), 6 Na (2 at 3.71, 2 at 3.76 and 2 at 3.88 Å), 2 Ca at 4.17 Å and 1 Ba at 4.20 Å", "Bi": "6 Na (2 at 3.05 and 4 at 3.18 Å), 2 Ca at 3.38 Å and 1 Ba at 3.56 Å", "Sb": "3 Na (1 at 3.07, 1 at 3.18 and 1 at 3.21 Å), 4 Ca (2 at 3.38 and 2 at 3.39 Å) and 2 Ba at 3.55 Å"}, "lowest_mixture_of_other_formulas": [{"formula": "NaCaSb", "space_group": "Pnma", "share_of_atoms": 0.667, "formation_energy_eV_per_atom": -0.958, "structure_is_by_analogy": true}, {"formula": "NaBaBi", "space_group": "P-62m", "share_of_atoms": 0.333, "formation_energy_eV_per_atom": -0.97, "structure_is_from": "the Materials Project"}], "energy_above_that_mixture_meV_per_atom": 13}, "structure": {"cell": {"a": 4.832, "b": 14.411, "c": 8.008}, "sites": [["Na", "2a", 0, 0, 0], ["Na", "4d", 0, 0.1219, 0.3667], ["Ba", "2b", 0.5, 0, 0.6771], ["Ca", "4e", 0.5, 0.2091, 0.042], ["Bi", "2b", 0.5, 0, 0.2321], ["Sb", "4d", 0, 0.1752, 0.7519]], "relaxed_in": "r²SCAN+rVV10", "before_relaxation": {"source": "a calculated one from the Open Quantum Materials Database", "space_group": "Amm2", "cell": {"a": 4.845, "b": 14.481, "c": 8.072}, "sites": [["Na", "2a", 0, 0, 0], ["Na", "4d", 0, 0.1229, 0.3656], ["Ba", "2b", 0.5, 0, 0.675], ["Ca", "4e", 0.5, 0.2094, 0.0389], ["Bi", "2b", 0.5, 0, 0.232], ["Sb", "4d", 0, 0.1753, 0.7502]]}}, "notes_on_the_results": {"notes": ["The formation energy is relative to bcc Na, bcc Ba, fcc Ca, rhombohedral Bi and rhombohedral Sb.", "No moments survive from a start with parallel spins.", "The band gap is indirect, from Γ to the zone-boundary point k = (0.5, 0, 0). The least direct gap lies at Γ. Here k is in the reciprocal axes of the conventional cell."], "on_the_method": {"known_error": "On compounds with a large volume per atom in our tests, it missed measured formation enthalpies by 0.06 eV per atom and volumes by 1.7% on average. Its competing phases and elements may have used any of our builds. Put on one zero, their energies agreed within 0.13 meV per atom in nine of ten, but about one magnetic run in fifty ended in another state."}}, "run_times": {"relaxation_and_ground_state": ["The learned potential PET-MAD, first guess at the structure, which DFT may not use (9 atoms): 12 s on 4 vCPUs (Intel Xeon).", "r²SCAN+rVV10 single point, 3 runs (9 atoms): from 11 s (24 k-points) to 49 s (45 k-points, spin-polarised) on 4 vCPUs (Intel Xeon), summing to 81 s.", "r²SCAN+rVV10 relaxation (9 atoms, 45 k-points, 5 steps): 34 s on 4 vCPUs (Intel Xeon).", "r²SCAN+rVV10 single point with band energies (9 atoms, 45 k-points, bands at 64 k-points): 11 s on 16 vCPUs (Intel Xeon).", "r²SCAN+rVV10 single point with band energies (9 atoms, 45 k-points, bands at 8 k-points): 32 s on 4 vCPUs (Intel Xeon).", "r²SCAN+rVV10+SOC single point with band energies, 2 runs (9 atoms, 24 k-points): 11 s (with a search for the band edges over many further k-points) and 14 s (bands at 9 k-points) on 16 vCPUs (Intel Xeon).", "Together these used 20 vCPU-minutes."]}}